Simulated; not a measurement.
{"formula": "NbFe4Zn", "space_group": "F-43m", "property": "electric field gradients and quadrupole couplings", "method": {"name": "r²SCAN", "program": "dft", "known_error": "In our tests on 74 crystals, none a known magnet or with a U, 83 quadrupole couplings lay typically 10% from the measured ones, but small ones can be far off, and in four salts with nearly degenerate d orbitals Fe's Mössbauer splittings were mostly 1.6 to 3 times too large."}, "notes": ["The gradients are for atoms at rest. Vzz is the tensor's principal value of largest size.", "The gradients are those of the magnetic state, whose order, uneven filling of the orbitals or slight distortion can give a site a gradient or an asymmetry that the structure's symmetry forbids. Where it makes a site's atoms differ, the largest is given.", "The remaining notes are on the crystal's structure and ground state.", "r²SCAN puts the magnetic metals Cr, Fe and Co too low in energy beside many of their compounds, so one that has been made can seem unstable, most of all where that element is among its competing phases.", "r²SCAN can give a metal moments that are too large, or that the real one lacks, and can choose the wrong order."], "structure": {"cell": {"a": 6.761}, "sites": [["Nb", "4a", 0, 0, 0], ["Fe", "16e", 0.6243, 0.6243, 0.6243], ["Zn", "4c", 0.25, 0.25, 0.25]], "relaxed_in": "r²SCAN", "starting_structure": "a calculated one from the Open Quantum Materials Database"}, "values": {"sites": {"Nb": {"Vzz_1e21_V_per_m2": 0.0}, "Fe": {"Vzz_1e21_V_per_m2": -8.28, "asymmetry": 0.0, "Vzz_axis": "along ⟨111⟩"}, "Zn": {"Vzz_1e21_V_per_m2": 0.0}}}, "ground_state": {"method": "r²SCAN", "program": "dft", "energy_above_hull_meV_per_atom": 71, "magnetic_order": "ferrimagnetic"}, "notes_on_the_results": {"notes": ["Among the atoms of Fe, Vzz lies along 4 different directions.", "By Löwdin's projections, Fe's d orbitals hold 6.85 electrons, and dxy + dx²−y² − (dxz + dyz)/2 − dz² is −0.15, with z along the axis of Vzz. These counts move charge from anions to cations, so they compare only between sites with like neighbours, and to about 0.03 electron. A positive imbalance makes Vzz more positive, but uneven p orbitals, which aren't counted, often outweigh it."]}, "run_times": {"this_property": ["r²SCAN single point with electric field gradients, 2 runs (6 atoms, spin-polarised): 47 s (13×13×13 k-mesh) and 95 s (17×17×17 k-mesh) on 4 vCPUs (AMD EPYC).", "r²SCAN single point (6 atoms, 11×11×11 k-mesh, spin-polarised): 39 s on 4 vCPUs (AMD EPYC).", "Together these used 12 vCPU-minutes."]}}